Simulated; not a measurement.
{"property": "energy of a planar fault", "host": "Ge", "host_structure": "diamond-cubic", "fault": "intrinsic stacking fault on (1 1 1)", "condition": "−3% of normal strain", "series": ["The intrinsic stacking fault on (1 1 1) in diamond-cubic Ge, by normal strain"], "definition": "The energy is the excess over the perfect crystal, for each unit of the fault's area. The strain lies along the normal, with the plane's lattice held. Every functional's energy is at r²SCAN's constant normal stress, and counts the work done against that, which is most of the strain's effect, so their agreement on it says little.", "method": "r²SCAN in our DFT code, with plane waves and PAW, in a periodic cell of 28 atoms with no vacuum, and one fault in its 45 Å. The stacking defines the structure, so none was searched for. The atoms and the cell relaxed along the normal, keeping the threefold symmetry. The plane waves faded out smoothly about a cutoff of 360 eV, with Gaussian smearing of 0.01 eV, and energies are taken to zero width. It was relaxed on 7×7×1 k-points, and its energy is on 12×12×1. Our DFT code's search for lower electronic states ran on each final structure, and included magnetic ones. HSE06, PBEsol and LDA repeated it as single points on r²SCAN's structures, at 300, 300 and 300 eV. The structures were scaled by 1.000 for PBEsol and 0.991 for LDA, which brings the pure host to that functional's own volume. HSE06 took the coarser mesh, and its energies add r²SCAN's change from that to the finer one. TASK gave band edges alone. As one of a random few per cent, r²SCAN's single points were repeated in VASP 6.6.1, at 520 eV and from our DFT code's moments, on the coarser mesh and with our DFT code's change to the finer one added. There is no spin–orbit coupling, and no vibration or temperature. Neighbours are listed out to 3.00 Å, or to 1.22 times the nearest one's distance if that is more.", "known_errors": "Against measured intrinsic, I2 and single Shockley faults in 20 semiconductors, the median error was 10% (6 mJ/m²) in r²SCAN, 11% in HSE06, 18% in PBEsol and 29% in LDA. r²SCAN missed by a factor of 1.7 to 4.6 in ZnO, where it was low, and in GaN, InN, BeO, ZnS and ZnSe, where it was high. Other stackings' energies weren't checked. Cells half as long again moved 14 faults' energies by 1.2 mJ/m² (0.5%) on average, and at most by 9 (2.5%). The effect of strain or of carriers hasn't been checked against measurements.", "fault_energy_mJ_per_m2": {"r2SCAN": 102, "HSE06": 89.1, "PBEsol": 89.4, "LDA": 91.6, "r2SCAN in VASP": 101}, "agreement": "The methods agree on the sign. They span 12.9, or 14% of their mean size.", "band_edges": {"about": "These are one-electron levels of the repeated cell, with no exciton. Each shift is from the perfect crystal's edge, aligned by the atoms' potentials midway between faults, and a narrowing over the gap means that the bands overlap. r²SCAN looked for the edges at the crystal's valleys and along lines of the plane's zone, and the other functionals took its best k-points, which are in the cell's first two reciprocal vectors. A share is a level's within 4 Å of a fault's middle, where 21% of the atoms lie. A level that the fault binds weakly or repels depends on the faults' spacing. A shift away from the gap comes from the repetition, and a lone fault has none. Against 12 measured falls of an exciton's energy at stacking faults, HSE06's narrowing had a median error of 23% (0.03 eV). It was within 15% for six of seven faults in 4H-SiC and 78% too large for the (4,1) fault, and 31 to 52% too small in GaN, ZnO and GaAs. Other boundaries' levels weren't checked. Cells half as long again moved five narrowings by 0.02 eV (14%) on average, and more than doubled 3C-SiC's, which is polar.", "HSE06": {"perfect_gap_eV": 0.342, "narrowing_eV": 0.098, "last_filled_level": {"shift_eV": -0.029, "share_near_a_fault": 0.21, "k_in_the_plane": [0.025, 0.0]}, "first_empty_level": {"shift_eV": -0.127, "share_near_a_fault": 0.83, "k_in_the_plane": [0.0, 0.0]}}, "TASK": {"perfect_gap_eV": 0.363, "narrowing_eV": 0.088, "last_filled_level": {"shift_eV": -0.033, "share_near_a_fault": 0.21, "k_in_the_plane": [0.025, 0.0]}, "first_empty_level": {"shift_eV": -0.121, "share_near_a_fault": 0.84, "k_in_the_plane": [0.0, 0.0]}}, "agreement_on_the_narrowing": "The methods agree on the sign. They span 0.01, or 11% of their mean size."}, "at_the_fault_r2SCAN": {"energy_for_each_cell_of_the_plane_meV": 89.1, "area_of_that_cell_ang2": 13.95, "on_the_coarser_mesh_mJ_per_m2": 105, "expansion_along_the_normal_ang": 0.048, "layers_by_cubic_or_hexagonal_stacking": "cccccchhcccccc", "nearest_inequivalent_atoms": [{"element": "Ge", "height_ang": -3.59, "stacking": "cubic", "neighbours_ang": "1 Ge at 2.410, 3 Ge at 2.443", "bader_charge_e": 0.0}, {"element": "Ge", "height_ang": -2.82, "stacking": "hexagonal", "neighbours_ang": "1 Ge at 2.429, 3 Ge at 2.443", "bader_charge_e": 0.0}, {"element": "Ge", "height_ang": -0.39, "stacking": "hexagonal", "neighbours_ang": "1 Ge at 2.429, 3 Ge at 2.445", "bader_charge_e": 0.0}]}, "perfect_crystal_r2SCAN": {"space_group": "Fd-3m (227)", "unstrained_cell_to_which_the_indices_refer": {"a_ang": 5.677, "b_ang": 5.677, "c_ang": 5.677, "alpha": 90.0, "beta": 90.0, "gamma": 90.0}, "bulk_modulus_at_fixed_shape_and_sites_GPa": 72, "unstrained_gap_eV": 0.36, "stress_xx_yy_zz_GPa_tension_positive": [-1.0, -1.0, -5.2], "atoms": [{"element": "Ge", "neighbours_ang": "1 Ge at 2.411, 3 Ge at 2.441", "bader_charge_e": 0.0}]}, "structure_r2SCAN": {"space_group": "P-3m1 (164)", "cell_ang": [[4.014, 0.0, 0.0], [2.007, 3.476, 0.0], [0.0, 0.0, 44.555]], "atoms_ang": ["Ge 0.000 0.000 -0.024", "Ge 0.000 0.000 2.387", "Ge 4.014 2.317 3.154", "Ge 4.014 2.317 5.566", "Ge 2.007 1.159 6.333", "Ge 2.007 1.159 8.744", "Ge 0.000 0.000 9.511", "Ge 0.000 0.000 11.923", "Ge 4.014 2.317 12.689", "Ge 4.014 2.317 15.101", "Ge 2.007 1.159 15.867", "Ge 2.007 1.159 18.277", "Ge 0.000 0.000 19.050", "Ge 0.000 0.000 21.480", "Ge 2.007 1.159 22.260", "Ge 2.007 1.159 24.690", "Ge 0.000 0.000 25.463", "Ge 0.000 0.000 27.873", "Ge 4.014 2.317 28.639", "Ge 4.014 2.317 31.051", "Ge 2.007 1.159 31.817", "Ge 2.007 1.159 34.229", "Ge 0.000 0.000 34.995", "Ge 0.000 0.000 37.407", "Ge 4.014 2.317 38.174", "Ge 4.014 2.317 40.586", "Ge 2.007 1.159 41.352", "Ge 2.007 1.159 43.764"]}, "run_times": ["r²SCAN relaxation of the perfect crystal, in our DFT code (2 atoms): 8 s on 8 vCPUs (AMD EPYC).", "r²SCAN relaxation of a fault, with single points of it and of the perfect crystal, in our DFT code (28 atoms): 145 s on 16 vCPUs (AMD EPYC).", "HSE06 single points on r²SCAN's structures, in our DFT code (28 atoms): 20 s on one H200.", "PBEsol search for the perfect crystal's volume, in our DFT code (2 atoms): 3 s on 8 vCPUs (AMD EPYC).", "PBEsol single points on r²SCAN's structures, in our DFT code (28 atoms): 66 s on 16 vCPUs (AMD EPYC).", "LDA search for the perfect crystal's volume, in our DFT code (2 atoms): 4 s on 8 vCPUs (AMD EPYC).", "LDA single points on r²SCAN's structures, in our DFT code (28 atoms): 55 s on 16 vCPUs (AMD EPYC).", "TASK single points on r²SCAN's structures, in our DFT code (28 atoms): 149 s on 16 vCPUs (AMD EPYC)."]}